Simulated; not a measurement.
{"formula": "SrRhIrSn2", "space_group": "P4/nmm", "property": "Mössbauer parameters", "of": {"nucleus": "119Sn"}, "method": {"name": "r²SCAN", "program": "dft", "known_error": "In our tests its isomer shifts missed 27 measured ones by 0.12 mm/s on average, and its splittings were typically a quarter off, and too large for tin(II)."}, "notes": ["The parameters are for atoms at rest. Velocities are for the γ ray of 23.87 keV. The splitting has the sign of eQVzz, for the excited level's tabulated quadrupole moment Q of −132 mb (Stone, IAEA, INDC(NDS)-0833, 2021). A site's number counts its element's sites in the structure's order.", "The isomer shift is against CaSnO₃ or SnO₂, from the density at the nucleus by a straight line that is fitted to the measured shifts of 27 sites. How well it ranks similar crystals hasn't been tested.", "Spin–orbit coupling is left out, which can move the gradients at and beside Ir and Sn. In our tests it moved some heavy elements' by next to nothing, and Bi's in Bi₂Se₃ by over half."], "values": {"sites": {"Sn1": {"isomer_shift_mm_per_s": 1.73, "quadrupole_splitting_mm_per_s": 0.8, "Vzz_1e21_V_per_m2": -9.69, "asymmetry": 0, "Vzz_axis": "along c"}, "Sn2": {"isomer_shift_mm_per_s": 1.59, "quadrupole_splitting_mm_per_s": 0.53, "Vzz_1e21_V_per_m2": -6.35, "asymmetry": 0, "Vzz_axis": "along c (towards a neighbouring Rh)"}}, "mean_isomer_shift_mm_per_s": 1.66}, "structure": {"origin_choice": 2, "cell": {"a": 4.502, "c": 10.92}, "sites": [["Sr", "2c", 0.25, 0.25, 0.2428], ["Rh", "2c", 0.25, 0.25, 0.6291], ["Ir", "2a", 0.75, 0.25, 0], ["Sn", "2b", 0.75, 0.25, 0.5], ["Sn", "2c", 0.25, 0.25, 0.8719]], "relaxed_in": "r²SCAN", "starting_structure": "a calculated one from the Open Quantum Materials Database"}, "ground_state": {"method": "r²SCAN", "program": "dft", "energy_above_hull_meV_per_atom": 30, "magnetic_order": "none"}, "notes_on_the_results": {"notes": ["By Löwdin's projections, Sn1's valence shell holds 1.32 s and 2.61 p electrons, of which the p orbital along the axis of Vzz holds 0.98 electrons, and the two across it 0.82 each on average; Sn2's valence shell holds 1.31 s and 2.79 p electrons, of which the p orbital along the axis of Vzz holds 0.96 electrons, and the two across it 0.92 each on average. These counts move charge from anions to cations, so they compare only between sites with like neighbours, and to about 0.03 electron. In our tests an imbalance of under 0.2 electron followed the gradient poorly. In a few test crystals an s electron was worth about +3.6 mm/s of shift, and a p electron −0.4.", "The remaining notes are on the crystal's structure and ground state.", "The crystal lies 30 meV per atom above another structure of this formula, one from OQMD in space group P4/nmm too but with its atoms arranged differently."]}, "run_times": {"this_property": ["r²SCAN single point with electric field gradients (10 atoms, 1,690 k-points): 32 s on 16 vCPUs (Intel Xeon).", "r²SCAN single point with electric field gradients (10 atoms, 784 k-points): 16 s on 4 vCPUs (AMD EPYC).", "r²SCAN single point (10 atoms, 384 k-points): 14 s on 4 vCPUs (AMD EPYC).", "Together these used 11 vCPU-minutes."]}}